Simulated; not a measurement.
{"formula": "C16H15N3O3S", "space_group": "P-1", "property": "effective masses", "method": {"name": "r²SCAN+rVV10 without spin–orbit coupling or phonons, as the bare bands' conductivity masses, averaged over each edge's carriers at 300 K", "program": "The DFT code and BoltzTraP2 26.3.1", "known_error": "We have no test on crystals of molecules, whose masses depend strongly on the functional, and whose real carriers often hop as small polarons."}, "notes": ["A carrier's mass is the harmonic mean over directions.", "The distance to the next band is the least at one k-point, among the states within 0.1 eV of the edge.", "Coordinates of k are in the reciprocal axes of the conventional cell.", "The remaining notes are on the crystal's structure and ground state.", "In a crystal of molecules, the gap in r²SCAN+rVV10 was typically 35 to 45% narrower than by G₀W₀ in our tests."], "structure": {"cell": {"a": 8.079, "b": 9.411, "c": 10.744, "alpha": 97.52, "beta": 105.81, "gamma": 111.82}, "sites": [["C", "2i", 0.0146, 0.3619, 0.3974], ["C", "2i", 0.0209, 0.6088, 0.1441], ["C", "2i", 0.05, 0.1223, 0.1307], ["C", "2i", 0.048, 0.5706, 0.7125], ["C", "2i", 0.0578, 0.0442, 0.7281], ["C", "2i", 0.0816, 0.5433, 0.246], ["C", "2i", 0.0969, 0.9716, 0.8298], ["C", "2i", 0.1301, 0.9793, 0.3356], ["C", "2i", 0.1762, 0.9069, 0.4431], ["C", "2i", 0.1723, 0.4384, 0.9197], ["C", "2i", 0.2343, 0.1417, 0.1917], ["C", "2i", 0.2239, 0.4107, 0.4667], ["C", "2i", 0.2421, 0.6171, 0.7801], ["C", "2i", 0.2762, 0.0719, 0.2951], ["C", "2i", 0.3032, 0.5515, 0.8813], ["C", "2i", 0.4214, 0.0697, 0.8509], ["H", "2i", 0.0148, 0.1777, 0.0514], ["H", "2i", 0.1255, 0.6983, 0.1171], ["H", "2i", 0.1673, 0.1161, 0.6941], ["H", "2i", 0.2209, 0.3891, 1.0003], ["H", "2i", 0.2502, 0.3974, 0.5684], ["H", "2i", 0.2715, 0.3337, 0.4153], ["H", "2i", 0.326, 0.9477, 0.5027], ["H", "2i", 0.3094, 0.654, 0.5268], ["H", "2i", 0.3458, 0.2141, 0.1595], ["H", "2i", 0.344, 0.7068, 0.7517], ["H", "2i", 0.4202, 0.0875, 0.3446], ["H", "2i", 0.3883, 0.0144, 0.7462], ["H", "2i", 0.4542, 0.5885, 0.9303], ["H", "2i", 0.4424, 0.1929, 0.8609], ["H", "2i", 0.4509, 0.9347, 0.0861], ["O", "2i", 0.2723, 0.9843, 0.8964], ["O", "2i", 0.3942, 0.5131, 0.2583], ["O", "2i", 0.4208, 0.7798, 0.3484], ["N", "2i", 0.045, 0.7966, 0.4664], ["N", "2i", 0.1159, 0.7378, 0.5688], ["N", "2i", 0.3421, 0.5757, 0.4736], ["S", "2i", 0.3289, 0.6107, 0.3274]], "relaxed_in": "r²SCAN+rVV10", "starting_structure": "a measured one from the Crystallography Open Database"}, "values": {"electron_mass_mₑ": 2.6, "electron_masses_by_direction_mₑ": {"at 9° from [01−1]": 1.2, "at 15° from [1−1−1]": 5.1, "at 15° from the normal to the bc plane": 11}, "electron_density_of_states_mass_mₑ": 3.1, "effective_density_of_conduction_states_at_300_K_per_cm3": 1.4e+20, "conduction_bottom_at": "zone-boundary point k = (0.5, −0.5, 0)", "distance_to_the_next_conduction_band_eV": 0.17, "hole_mass_mₑ": 2.5, "hole_masses_by_direction_mₑ": {"at 20° from c": 1.1, "at 25° from [1−10]": 4.0, "at 9° from the normal to the bc plane": 19}, "hole_density_of_states_mass_mₑ": 3.5, "effective_density_of_valence_states_at_300_K_per_cm3": 1.6e+20, "valence_top_at": "zone-boundary point k = (−0.5, 0.5, 0.5)", "distance_to_the_next_valence_band_eV": 0.14}, "ground_state": {"method": "r²SCAN+rVV10", "program": "dft", "energy_above_hull_meV_per_atom": 281, "magnetic_order": "none"}, "notes_on_the_results": {"notes": ["The remaining notes are on the crystal's structure and ground state.", "Its volume ends 7% smaller than in the measured structure from which it began. The calculation leaves out thermal and zero-point expansion."]}, "run_times": {"this_property": ["r²SCAN+rVV10 single point with band energies, 5 runs (76 atoms, 18 k-points): from 15 s (bands at 42 k-points) to 53 s (bands at 320 k-points) on 16 vCPUs (AMD EPYC), summing to 3.5 min.", "BoltzTraP2, band interpolation and Boltzmann transport (76 atoms, 6 bands, 554 irreducible k-points): 7 s on 4 vCPUs (Intel Xeon).", "Together these used 57 vCPU-minutes."]}}